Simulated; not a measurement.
{"formula": "Li4BeN2", "space_group": "R-3m", "property": "elastic stiffness", "method": {"name": "r²SCAN, from the stresses under strains of about 1% with the atoms relaxed, at 0 K", "program": "dft", "known_error": "In our tests of r²SCAN on semiconductors and insulators without moments, the bulk modulus was typically 6% from the measured one (167 crystals), and the shear modulus 4%, mostly too high (57)."}, "notes": ["The constants are the independent ones, in Voigt's notation, with x along a and y in the plane of a and b.", "The first three moduli are a polycrystal's, as Hill's means of Reuss's and Voigt's bounds, and they give the sound speeds and the Debye temperature. The hydrostatic bulk modulus is a single crystal's, in the limit of zero pressure. The minimum conductivity is Cahill's estimate of what vibrations alone would carry in the same solid fully disordered, at high temperature, and isn't the crystal's.", "An elastically stable crystal can still have unstable vibrations.", "The remaining notes are on the crystal's structure and ground state.", "The gap in r²SCAN is typically 20 to 30% too narrow, by our tests."], "structure": {"cell": {"a": 3.591, "c": 17.372}, "sites": [["Li", "6c", 0, 0, 0.2042], ["Li", "6c", 0, 0, 0.4079], ["Be", "3a", 0, 0, 0], ["N", "6c", 0, 0, 0.0879]], "relaxed_in": "r²SCAN", "starting_structure": "a calculated one, made by putting other elements into a structure from the Materials Project or the Crystallography Open Database and relaxing it with the learned potential PET-OMat"}, "values": {"bulk_modulus_GPa": 73.1, "shear_modulus_GPa": 50.7, "young_modulus_GPa": 124, "poisson_ratio": 0.22, "elastically_stable": true, "elastic_constants_GPa": {"C11": 146, "C12": 28.8, "C13": 21.4, "C33": 236, "C44": 39.2, "C14": -20.1}, "density_g_per_cm3": 1.66, "hydrostatic_bulk_modulus_GPa": 71.8, "bulk_modulus_bounds_GPa": [71.8, 74.5], "shear_modulus_bounds_GPa": [43.7, 57.8], "universal_anisotropy_index": 1.6, "bulk_over_shear_modulus": 1.44, "young_moduli_along_x_y_z_GPa": [123, 123, 230], "linear_compressibilities_along_x_y_z_per_TPa": [5.33, 5.33, 3.28], "longitudinal_sound_speed_km_per_s": 9.2, "transverse_sound_speed_km_per_s": 5.52, "mean_sound_speed_km_per_s": 6.11, "debye_temperature_K": 867, "minimum_lattice_thermal_conductivity_W_per_m_K": 2.6}, "ground_state": {"method": "r²SCAN", "program": "dft", "energy_above_hull_meV_per_atom": 0, "magnetic_order": "none"}, "run_times": {"this_property": ["r²SCAN relaxation in a fixed cell for the elastic constants, 4 runs (7 atoms, 256 k-points, 4 steps): 11 to 12 s each on 4 vCPUs (Intel Xeon), summing to 47 s."]}}